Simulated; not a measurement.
{"material": "amorphous Hf₅₈La₄₂ oxide", "family": "amorphous high-κ oxides", "design": {"base": "La", "second": "Hf", "second_percent": 58, "third": null, "third_percent": 0, "fourth": null, "fourth_percent": 0, "nitrogen": 0}, "nominal_atomic_percent": {"Hf": 20.79, "La": 15.05, "O": 64.16}, "method": "One cell of this glass, which learned potentials quenched from the melt and DFT then relaxed. One cell's values scatter about the glass's. Springs kept the hot anions from pairing. So fast a quench leaves more disorder than a real glass has, and the composition may really crystallise or unmix. VASP then calculated the cells in r²SCAN+rVV10 at one k-point, without spin. A cell counts as relaxed if no force is over 0.15 eV/Å. A learned potential proposes how the ions follow a strain or a field, and directions in which it slides are pinned. That can leave one cell's modulus a fifth too high. The moduli are Voigt's averages, an upper bound. Neighbours are counted within 1.32 times the cation's usual distance to its three nearest anions, and their means are over the cations. The mean bond length averages each kind of bond's median. The formation energy is from the elements' crystals and molecules, whose runs had their own cutoff and k-meshes, with no correction. The electrons' responses are plain r²SCAN's. The spectrum is of independent electrons on a finer mesh, with the empty bands raised by HSE06's shift. Tauc's line is fitted where α is 30,000 to 200,000 per cm, and no gap is given where it ends well below the cells' lowest transitions. The index is at 633 nm, from ε∞ in a finite field, with that spectrum's dispersion.", "check_against_measurements": {"summary": "Against measurements on dense films and bulk glasses of oxides and oxynitrides, this method's mean error, and its root-mean-square error in a change, were: density 1% low and 5% (45 cases); Young's modulus 18% low and 21% (29 cases); index 1% high and 3% (34 cases); dielectric constant κ 3% low and 37% (76 cases); Tauc gap 13% low and 23% (31 cases, and 1 with no value). Over amorphous materials of all sorts, they were 1% high and 2% for 50 bond lengths, and 1% high and 13% for 53 coordination numbers. No formation energy or thermal conductivity was compared.", "properties": {"density": {"bar": "met", "least_change_taken_as_resolved": "12%"}, "Young's modulus": {"bar": "missed, with an error in a change of 21% (23% among films), against a bar of 11% and 64% for predicting no change", "least_change_taken_as_resolved": "26%"}, "refractive index": {"bar": "missed, with an error in a change of 4.1% among films, against a bar of 3.5% and 19% for predicting no change", "least_change_taken_as_resolved": "7%"}, "dielectric constant κ": {"bar": "missed, with an error in a change of 37% (45% among films), against a bar of 15% and 90% for predicting no change", "least_change_taken_as_resolved": "57%"}, "Tauc gap": {"bar": "missed, with an error in a change of 23%, against a bar of 9% and 39% for predicting no change", "least_change_taken_as_resolved": "26%"}, "mean bond length": {"bar": "missed, with an error in a change of 2.7% among films, against a bar of 2% and 22% for predicting no change", "least_change_taken_as_resolved": "4%"}, "mean coordination number": {"bar": "missed, with an error in a change of 13% (15% among films), against a bar of 10% and 69% for predicting no change", "least_change_taken_as_resolved": "17%"}}}, "known_limit": "In the comparison with measurements, five of nine films with much La or Zr had a calculated κ of 1.6 to 1.8 times the measured one, though two of LaLuO₃ had a third too little. So a rise in κ that comes from adding either may not be real.", "atoms_in_the_cell": {"Hf": 21, "La": 16, "O": 66}, "density_g_per_cm3": 8.058, "youngs_modulus_gpa": 120.791, "mean_coordination": 6.676, "mean_bond_length_angstrom": 2.287, "formation_energy_ev_per_atom": -3.784, "static_dielectric_constant": 24.62, "refractive_index": 2.083, "tauc_gap_ev": 5.463, "bulk_modulus_gpa": 117.832, "shear_modulus_gpa": 45.439, "electronic_dielectric_constant": 4.214, "hse06_gap_between_levels_at_gamma_ev": 5.252, "failures": [], "structure_from_the_learned_potential": {"cubic_cell_side_angstrom": 11.329, "positions_angstrom": {"Hf": [[8.989, 10.452, 2.048], [2.86, 0.438, 5.978], [0.972, 8.596, 5.472], [5.909, 8.996, 0.491], [6.517, 5.112, 7.745], [9.109, 2.927, 9.565], [10.909, 0.578, 4.149], [1.333, 3.05, 2.949], [0.716, 8.796, 9.125], [4.519, 2.927, 1.808], [8.412, 3.094, 5.985], [6.595, 1.349, 11.002], [6.772, 4.84, 3.435], [1.306, 2.294, 11.161], [3.717, 2.706, 9.084], [11.163, 8.415, 2.069], [10.034, 6.115, 7.863], [10.618, 0.385, 7.327], [2.876, 8.144, 0.152], [6.377, 7.85, 8.828], [6.981, 8.228, 3.323]], "La": [[9.14, 2.721, 1.769], [8.487, 6.356, 0.106], [3.863, 10.699, 9.627], [0.626, 5.542, 10.758], [2.775, 10.859, 2.532], [3.401, 6.493, 3.108], [6.549, 0.386, 7.606], [4.694, 8.742, 5.827], [4.449, 3.476, 5.346], [4.679, 5.481, 10.976], [2.762, 6.249, 7.521], [6.405, 0.565, 3.725], [8.679, 8.939, 6.137], [9.966, 5.823, 4.068], [0.602, 3.423, 6.513], [8.884, 10.341, 10.026]], "O": [[4.584, 7.482, 1.001], [5.587, 1.236, 1.456], [10.476, 7.562, 9.354], [4.945, 8.369, 3.576], [10.656, 6.7, 1.186], [7.781, 3.542, 8.023], [10.575, 7.459, 6.327], [7.033, 1.598, 5.79], [6.88, 9.684, 4.86], [0.339, 4.245, 4.165], [6.688, 4.38, 5.856], [10.638, 2.31, 10.865], [2.483, 6.19, 0.766], [4.676, 4.402, 8.395], [4.728, 8.33, 9.937], [5.896, 2.94, 3.423], [5.04, 5.564, 4.247], [3.649, 2.019, 7.14], [7.501, 8.414, 10.427], [2.508, 1.722, 1.497], [2.662, 7.389, 5.376], [10.002, 9.448, 0.604], [8.368, 5.022, 2.015], [0.579, 5.386, 8.009], [7.979, 6.766, 7.676], [9.116, 8.686, 3.16], [6.955, 9.994, 2.051], [8.49, 3.674, 4.082], [1.194, 0.882, 6.984], [1.484, 1.468, 4.393], [2.502, 1.215, 9.911], [10.858, 10.316, 5.641], [5.269, 1.427, 9.36], [8.776, 10.798, 7.451], [2.578, 4.492, 6.165], [2.019, 7.206, 9.768], [10.995, 10.511, 8.917], [2.292, 10.067, 4.878], [0.335, 7.57, 3.832], [9.774, 4.683, 6.353], [2.037, 3.727, 9.895], [11.083, 1.809, 2.51], [7.996, 1.135, 9.413], [3.218, 3.765, 3.172], [7.657, 6.603, 4.289], [7.0, 7.474, 1.482], [6.243, 10.674, 10.556], [8.363, 0.519, 0.679], [7.75, 3.074, 11.161], [4.143, 0.755, 4.374], [10.305, 2.22, 8.102], [6.584, 9.322, 7.556], [5.456, 4.757, 1.683], [0.895, 3.845, 1.132], [5.224, 6.849, 7.379], [8.906, 0.579, 3.43], [9.641, 4.932, 9.638], [4.464, 3.158, 11.109], [6.591, 5.912, 9.721], [10.06, 1.726, 5.631], [1.915, 9.687, 10.432], [4.125, 10.66, 7.113], [1.813, 8.71, 1.775], [4.046, 9.97, 0.743], [11.165, 10.416, 2.794], [1.637, 8.654, 7.416]]}}, "structure_relaxed_by_dft": {"cubic_cell_side_angstrom": 11.313, "positions_angstrom": {"Hf": [[9.002, 10.453, 1.99], [2.849, 0.44, 5.943], [0.952, 8.576, 5.495], [5.884, 9.006, 0.525], [6.521, 5.127, 7.714], [9.077, 2.934, 9.552], [10.889, 0.573, 4.115], [1.36, 3.038, 2.959], [0.657, 8.797, 9.157], [4.57, 2.872, 1.851], [8.43, 3.092, 5.988], [6.501, 1.416, 10.947], [6.78, 4.862, 3.441], [1.359, 2.312, 11.165], [3.746, 2.676, 9.023], [11.15, 8.398, 2.071], [10.008, 6.094, 7.868], [10.598, 0.376, 7.303], [2.868, 8.109, 0.142], [6.287, 7.828, 8.84], [7.002, 8.246, 3.325]], "La": [[9.111, 2.708, 1.774], [8.47, 6.392, 0.095], [3.818, 10.666, 9.604], [0.605, 5.49, 10.754], [2.763, 10.794, 2.544], [3.384, 6.472, 3.08], [6.525, 0.353, 7.542], [4.658, 8.713, 5.781], [4.473, 3.497, 5.358], [4.624, 5.366, 10.964], [2.729, 6.245, 7.546], [6.432, 0.554, 3.736], [8.643, 8.879, 6.165], [9.961, 5.804, 4.038], [0.601, 3.407, 6.49], [8.81, 10.331, 9.991]], "O": [[4.592, 7.437, 0.941], [5.685, 1.209, 1.517], [10.378, 7.583, 9.33], [4.935, 8.421, 3.513], [10.665, 6.677, 1.184], [7.773, 3.564, 8.005], [10.566, 7.442, 6.344], [7.024, 1.629, 5.776], [6.868, 9.683, 4.876], [0.357, 4.231, 4.16], [6.699, 4.406, 5.827], [10.684, 2.438, 10.804], [2.515, 6.149, 0.744], [4.697, 4.366, 8.344], [4.631, 8.333, 9.895], [5.925, 2.949, 3.436], [5.056, 5.616, 4.237], [3.629, 2.023, 7.09], [7.421, 8.418, 10.432], [2.572, 1.726, 1.489], [2.636, 7.376, 5.399], [9.976, 9.385, 0.573], [8.378, 5.042, 2.027], [0.556, 5.323, 8.055], [7.955, 6.752, 7.677], [9.115, 8.689, 3.152], [6.976, 9.989, 2.043], [8.493, 3.681, 4.08], [1.183, 0.892, 6.966], [1.485, 1.449, 4.387], [2.476, 1.248, 9.844], [10.846, 10.303, 5.619], [5.241, 1.369, 9.252], [8.757, 10.78, 7.434], [2.578, 4.494, 6.184], [1.933, 7.205, 9.782], [10.947, 10.527, 8.926], [2.291, 10.035, 4.874], [0.317, 7.571, 3.843], [9.768, 4.688, 6.336], [2.248, 3.792, 10.028], [11.103, 1.796, 2.466], [7.929, 1.161, 9.392], [3.247, 3.742, 3.199], [7.664, 6.623, 4.314], [6.972, 7.458, 1.513], [6.17, 10.689, 10.569], [8.386, 0.514, 0.631], [7.751, 3.08, 11.154], [4.14, 0.753, 4.348], [10.217, 2.219, 8.039], [6.57, 9.289, 7.57], [5.426, 4.731, 1.701], [0.949, 3.852, 1.16], [5.175, 6.839, 7.366], [8.914, 0.598, 3.387], [9.59, 4.949, 9.643], [4.719, 2.973, 11.085], [6.528, 5.917, 9.72], [10.051, 1.726, 5.593], [1.867, 9.684, 10.473], [4.099, 10.631, 7.096], [1.837, 8.629, 1.816], [4.015, 9.939, 0.755], [11.18, 10.41, 2.736], [1.585, 8.664, 7.448]]}}, "run_times": ["melt and quench on the learned potential PET-MAD-S 1.6 (with VASP's single points, to correct its pressure), 6 runs (98 to 103 atoms): 3,716 to 6,586 s each on 4 vCPUs (AMD EPYC, Intel Xeon).", "r²SCAN+rVV10 relaxation in VASP, 6 runs (98 to 103 atoms): 702 to 4,659 s each on 16 vCPUs (AMD EPYC, Intel Xeon).", "r²SCAN response to a field in VASP, 4 runs (98 to 103 atoms): 1,738 to 3,389 s each on 16 vCPUs (AMD EPYC, Intel Xeon).", "r²SCAN+rVV10 force constants in VASP, 4 runs (98 to 103 atoms): 907 to 2,552 s each on 16 vCPUs (AMD EPYC).", "r²SCAN+rVV10 elastic constants in VASP, 6 runs (98 to 103 atoms): 1,480 to 4,938 s each on 16 vCPUs (AMD EPYC, Intel Xeon).", "HSE06 levels in VASP, 4 runs (98 to 103 atoms): 371 to 561 s each on 16 vCPUs (AMD EPYC, Intel Xeon).", "r²SCAN optical spectrum in VASP, 4 runs (98 to 103 atoms): 807 to 1,834 s each on 16 vCPUs (AMD EPYC)."]}